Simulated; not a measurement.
{"formula": "SrMg30ZnO32", "space_group": "P4/mmm", "property": "spin–orbit splittings at the band edges", "method": {"name": "r²SCAN with spin–orbit coupling", "program": "dft", "known_error": "In our tests on 11 semiconductors with no atom heavier than tellurium, r²SCAN's split-off energies were typically 5% under the measured ones (in Carrier and Wei, arXiv:cond-mat/0403409), while its gaps are usually too narrow, and its spin splittings have had only one test against measurement (Sakano et al., arXiv:1205.3005)."}, "notes": ["The bands, and so the gap, were made self-consistent with spin–orbit coupling, with no atom moved.", "The crystal has an inversion, which with time reversal keeps every level twofold, so no band's spins are split.", "But for a few atoms, the crystal's cell is nearly 32 copies of a smaller one. The smaller cell's bands and phonon branches are folded into this one's zone, so a gap may be direct, or a state or mode lie at Γ, only by that folding.", "The remaining notes are on the crystal's structure and ground state.", "The gap in r²SCAN is typically 20 to 30% too narrow, by our tests."], "values": {"r²SCAN_gap_without_the_coupling_eV": 4.61, "r²SCAN_gap_with_the_coupling_eV": 4.61, "valence_top_at": "R", "conduction_bottom_at": "Γ", "valence_spin_splitting_meV": 0, "valence_spin_splitting_coefficient_α_eV_Å": 0, "conduction_spin_splitting_meV": 0, "conduction_spin_splitting_coefficient_α_eV_Å": 0}, "structure": {"cell": {"a": 8.511, "c": 8.476}, "sites": [["Sr", "1a", 0, 0, 0], ["Mg", "1c", 0.5, 0.5, 0], ["Mg", "1d", 0.5, 0.5, 0.5], ["Mg", "2e", 0, 0.5, 0.5], ["Mg", "2f", 0, 0.5, 0], ["Mg", "4j", 0.2551, 0.2551, 0], ["Mg", "4k", 0.2504, 0.2504, 0.5], ["Mg", "8s", 0.2561, 0, 0.2554], ["Mg", "8t", 0.2506, 0.5, 0.2507], ["Zn", "1b", 0, 0, 0.5], ["O", "2g", 0, 0, 0.2707], ["O", "2h", 0.5, 0.5, 0.2508], ["O", "4i", 0, 0.5, 0.2529], ["O", "4l", 0.2702, 0, 0], ["O", "4m", 0.2589, 0, 0.5], ["O", "4n", 0.2538, 0.5, 0], ["O", "4o", 0.2516, 0.5, 0.5], ["O", "8r", 0.2496, 0.2496, 0.2499]], "relaxed_in": "r²SCAN", "starting_structure": "a calculated one from the Materials Project"}, "ground_state": {"method": "r²SCAN", "program": "dft", "energy_above_hull_meV_per_atom": 46, "magnetic_order": "none"}, "notes_on_the_results": {"notes": ["Without the coupling, neither edge is a threefold level that lies clear of the other bands, so no split-off energy is given."]}, "run_times": {"this_property": ["r²SCAN+SOC single point with band energies (64 atoms, 3×3×3 k-mesh, with a search for the band edges over many further k-points): 1.7 min on 16 vCPUs (Intel Xeon)."]}}